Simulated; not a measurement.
{"formula": "CaSiO3", "space_group": "P2_1/c", "property": "point defect", "of": {"defect": "La on Ca's site", "site": ["Ca", "4e", 0.2632, 0.1218, 0.602]}, "method": {"name": "HSE06 supercell at one k-point, with the atoms held where r²SCAN left them after a search in PBEsol, and corrected for its size", "program": "VASP 6.6.1, with our DFT code for the band gap and the permittivities, and pydefect 0.10.1 for the correction", "known_error": "Twenty donors' levels were 0.13 eV from measured ones on average, but the eight deeper than 0.1 eV were 0.3 off and the worst 1.2."}, "notes": ["This La has its usual valence at a charge of +1, so at −1 the last electrons may be trapped on the host's atoms beside it. Only the nearest neighbours are listed, so longer bonds may be left out.", "The remaining notes are on the crystal's structure and ground state.", "The gap in r²SCAN is typically 20 to 30% too narrow, by our tests."], "caution": "Some of these results are doubtful; see the notes after them.", "values": {"host_band_gap_eV": 6.71, "stable_charges": null, "transition_levels": [{"charges": "+1/-1", "above_valence_band_eV": null, "below_conduction_band_eV": null}]}, "structure": {"cell": {"a": 7.075, "b": 7.32, "c": 15.417, "beta": 95.51}, "sites": [["Ca", "4e", 0.0289, 0.1246, 0.2527], ["Ca", "4e", 0.2601, 0.6266, 0.5998], ["Ca", "4e", 0.2632, 0.1218, 0.602], ["Si", "4e", 0.2306, 0.1584, 0.9075], ["Si", "4e", 0.2306, 0.5924, 0.9076], ["Si", "4e", 0.4434, 0.6238, 0.3015], ["O", "4e", 0.0346, 0.6392, 0.8494], ["O", "4e", 0.0358, 0.1124, 0.8479], ["O", "4e", 0.2337, 0.1223, 0.0092], ["O", "4e", 0.2369, 0.6278, 0.0099], ["O", "4e", 0.2725, 0.1242, 0.39], ["O", "4e", 0.2997, 0.6238, 0.2144], ["O", "4e", 0.3299, 0.1253, 0.201], ["O", "4e", 0.4063, 0.6967, 0.8644], ["O", "4e", 0.4076, 0.0556, 0.8642]], "relaxed_in": "r²SCAN", "starting_structure": "a measured one from the Crystallography Open Database"}, "ground_state": {"method": "r²SCAN", "program": "our DFT code", "energy_above_hull_meV_per_atom": 0, "magnetic_order": "none"}, "notes_on_the_results": {"notes": ["Charges from +1 to −1 were calculated, in a supercell of 120 atoms whose images lie 10.2 Å apart. There, at one mean-value k-point, away from Γ, VASP relaxed 13 defect structures with PBEsol, and then, with r²SCAN, the best at each charge that the defect held. A relaxation stops, often at its first step in the second functional, once it is predicted to gain under 4 meV more in the first or 8 meV in the second, and that gain is counted. One that runs out of steps may have up to 50 meV left. The size correction (after Kumagai and Oba) uses a static permittivity of 6.8 to 7.3 by axis. Of three sites it is on the one that is lowest at a charge of +1, by 0.06 and 0.21 eV in PBEsol. Its other charges were started only there, and on another site its levels may differ.", "VASP then ran HSE06 on three of the defect's structures and on the perfect cell, with the atoms held. Those are the states that were stable in r²SCAN or might become so, with any other spin that lay lowest in PBEsol but that neither of the two could hold, and the hybrid hasn't tested any other charge. The valence-band top is the perfect cell's highest level, moved by r²SCAN's step from its k-point to the true top, and the gap of 6.7 eV is HSE06's by our DFT code.", "The study in r²SCAN has these doubts. At a charge of 0 the electron settles on La, whose empty 4f levels r²SCAN puts too low, so that charge's energy and levels aren't settled. The hybrid ran only on its structures, so a level beside a charge of 0 isn't settled here either.", "As the Fermi level rises through the gap, the defect's charge seems to go from +1 to −1. (+1/−1) isn't settled: at a charge of 0, the study in r²SCAN, with self-interaction taken out, traps its electron, and the hybrid binds it less than that study does, and by under 0.6 eV if at all, on a structure from that study. Whatever that state's energy, the charges +1 and −1 cross 6.07 eV above the valence-band top and 0.64 eV below the conduction-band bottom, so the donor level is at least that deep. The charge of −1 may not be stable at all, since the state at a charge of 0 may lie lower.", "Counting from the valence-band top, the study from r²SCAN's energies, in the same gap, has (+1/0) at 5.09 eV. That study's energy at a charge of 0 isn't plain r²SCAN's, whose self-interaction tends to spread a carrier. The trapped electron's energy is taken from its orbital, as calculated in the same structure without that carrier. Not all of that study's levels are settled.", "At a charge of +1, it has 7 O at 2.38 to 2.76 Å, where Ca had 6 O at 2.31 to 2.49 Å. At a charge of −1, it has 6 O at 2.25 to 2.71 Å, where Ca had 6 O at 2.31 to 2.49 Å, and lies 0.4 Å off the site, and 2 O atoms have moved 0.9 to 1.0 Å off their sites.", "With self-interaction taken out, the study in r²SCAN traps an electron 1.61 eV from the conduction-band bottom, at a charge of 0. Methods can differ by half an eV or more on such a carrier, even on one structure.", "Where La has a partly filled d or f shell, its levels are less sure, since its structures and spins come from semilocal functionals, and a hybrid too can misplace such a shell. At a charge of −1 the extra electrons spread widely from each of the search's usual starting structures that settled in PBEsol, whose conduction band lies too low. So four distorted starting structures were relaxed again at a k-point where that band lies 0.82 eV higher. The lowest structure that kept those electrons localised was relaxed in r²SCAN at the usual k-point, and kept them there too.", "These further numbers aren't settled. A state at a charge of 0 isn't counted, since a carrier is bound less than in r²SCAN with its self-interaction taken out. If it is counted, then by HSE06's own states, at +1, 0 and −1, (+1/0) lies 0.22 eV inside the conduction band.", "No starting structure put a second electron into the first one's distortion, so a state with two may lie lower than any here, which would deepen its level or add one.", "HSE06 often makes so wide a gap too narrow, by a few tenths of an eV or, in the widest, by over 2 eV, so levels may lie further from one edge or both than is given, and one just inside the true gap may be missed."]}, "run_times": {"this_property": ["Our DFT code, r²SCAN single point (60 atoms, 18 k-points): 12 s on 16 vCPUs (AMD EPYC).", "Our DFT code, HSE06 single point with band energies (60 atoms, 8 k-points, bands at 1 k-point): 2.9 min on 32 vCPUs (AMD EPYC).", "Our DFT code, r²SCAN single point with band energies (60 atoms, 24 k-points, bands at 4 k-points): 21 s on 16 vCPUs (AMD EPYC).", "Our DFT code, r²SCAN DFPT Γ-point phonons, permittivity and Born charges with their ground state (60 atoms, 18 k-points, further k-points of its own for the field's response): 5.3 min on 16 vCPUs (AMD EPYC).", "pydefect, finite-size charge corrections, 21 runs: 2 to 4 s each on 4 vCPUs, summing to 56 s.", "Its runs, timed or not, include those on the perfect crystal, and the semilocal search for the defect's structures."]}}